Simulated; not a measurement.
{"formula": "Ba7PtAu4", "space_group": "Cm", "property": "Mössbauer parameters", "of": {"nucleus": "197Au"}, "method": {"name": "r²SCAN", "program": "dft", "known_error": "Those of linear gold(I) were 11 to 38% too small, and those of square-planar gold(III) up to 1.9 mm/s off, most of all where the measured one is near zero."}, "notes": ["Spin–orbit coupling is left out, which can move the gradients at and beside Pt and Au. In our tests it moved some heavy elements' by next to nothing, and Bi's in Bi₂Se₃ by over half.", "The line was fitted to shifts from −1.47 to +2.45 mm/s, so one outside that range may be further off."], "caution": "Some of these results are doubtful; see the notes after them.", "values": {"sites": {"Au1": {"isomer_shift_mm_per_s": null, "quadrupole_splitting_mm_per_s": -0.67, "Vzz_1e21_V_per_m2": -5.8, "asymmetry": 0.71, "Vzz_axis": "towards a neighbouring Ba"}, "Au2": {"isomer_shift_mm_per_s": null, "quadrupole_splitting_mm_per_s": -1.06, "Vzz_1e21_V_per_m2": -9.46, "asymmetry": 0.57, "Vzz_axis": "at 89° to its shortest bond (to Ba)"}, "Au3": {"isomer_shift_mm_per_s": null, "quadrupole_splitting_mm_per_s": -1.36, "Vzz_1e21_V_per_m2": -12.4, "asymmetry": 0.48, "Vzz_axis": "at 88° to its shortest bond (to Ba)"}, "Au4": {"isomer_shift_mm_per_s": null, "quadrupole_splitting_mm_per_s": 0.34, "Vzz_1e21_V_per_m2": 3.1, "asymmetry": 0.37, "Vzz_axis": "at 67° to its shortest bond (to Ba)"}}}, "structure": {"cell": {"a": 15.363, "b": 4.586, "c": 13.974, "beta": 105.17}, "sites": [["Ba", "2a", 0, 0, 0], ["Ba", "2a", 0.0735, 0, 0.5588], ["Ba", "2a", 0.2891, 0, 0.4122], ["Ba", "2a", 0.3815, 0, 0.7279], ["Ba", "2a", 0.5386, 0, 0.2708], ["Ba", "2a", 0.6914, 0, 0.8261], ["Ba", "2a", 0.7635, 0, 0.1359], ["Pt", "2a", 0.1489, 0, 0.203], ["Au", "2a", 0.0366, 0, 0.7784], ["Au", "2a", 0.3361, 0, 0.9652], ["Au", "2a", 0.7349, 0, 0.5884], ["Au", "2a", 0.9166, 0, 0.3493]], "relaxed_in": "r²SCAN", "starting_structure": "a calculated one from the Alexandria database"}, "ground_state": {"method": "r²SCAN", "program": "dft", "energy_above_hull_meV_per_atom": 21, "magnetic_order": "none"}, "notes_on_the_results": {"notes": ["The parameters are for atoms at rest. Velocities are for the γ ray of 77.3 keV. The splitting has the sign of eQVzz, for the ground level's tabulated quadrupole moment Q of +547 mb (Stone, IAEA, INDC(NDS)-0833, 2021). A site's number counts its element's sites in the structure's order.", "At Au1 the isomer shift comes out as +8.94 mm/s.", "At Au2 the isomer shift comes out as +7.37 mm/s.", "At Au3 the isomer shift comes out as +7.36 mm/s.", "At Au4 the isomer shift comes out as +8.80 mm/s.", "At Au4, a coarser mesh of k-points changes the quadrupole splitting by 0.02 mm/s.", "By Löwdin's projections in the DFT code, Au1's d orbitals hold 9.69 electrons, and dxy + dx²−y² − (dxz + dyz)/2 − dz² is 0.00, with z along the axis of Vzz; Au2's d orbitals hold 9.74 electrons, and dxy + dx²−y² − (dxz + dyz)/2 − dz² is −0.01, with z along the axis of Vzz; Au3's d orbitals hold 9.73 electrons, and dxy + dx²−y² − (dxz + dyz)/2 − dz² is −0.01, with z along the axis of Vzz. These counts move charge from anions to cations, so they compare only between sites with like neighbours, and to about 0.03 electron. A positive imbalance makes Vzz more positive, but uneven p orbitals, which aren't counted, often outweigh it.", "The isomer shift is against a source in Pt, from the density at the nucleus by a straight line that is fitted to the measured shifts of 12 sites. It misses those by nearly a fifth of their range, so the shift isn't given as a value."]}, "run_times": {"this_property": ["r²SCAN single point with electric field gradients (12 atoms, 480 k-points): 42 s on 16 vCPUs (AMD EPYC).", "r²SCAN single point with electric field gradients on a coarser k-mesh as a check (12 atoms, 225 k-points): 2.4 min on 4 vCPUs (Intel Xeon).", "r²SCAN single point (12 atoms, 225 k-points): 47 s on 16 vCPUs (AMD EPYC).", "Together these used 33 vCPU-minutes."]}}